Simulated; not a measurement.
{"formula": "ZrIBr2", "space_group": "Ama2", "property": "band gap", "method": {"name": "HSE06, without phonons or spin–orbit coupling", "program": "dft", "known_error": "We have no test on such magnets, and in our tests on 44 magnetic insulators of 3d metals HSE06 missed the measured gap by 0.7 eV on average."}, "notes": ["Whether the gap is direct is judged in the zone of the magnetic cell, which is twice as large as the crystal's primitive cell and folds its bands.", "Spin–orbit coupling, which is left out, may narrow this gap.", "In our tests on 207 iodides, it took 0.2 eV off the gap in the median, and up to 0.5.", "HSE06 with spin–orbit coupling isn't set up here for magnets.", "The remaining notes are on the crystal's structure and ground state.", "The ground state's two gaps alone don't show whether spin–orbit coupling has inverted the bands.", "r²SCAN+rVV10 can choose the wrong magnetic order, or give one to a crystal that really has none."], "structure": {"cell": {"a": 6.307, "b": 6.821, "c": 12.45}, "sites": [["Zr", "4a", 0, 0, 0], ["I", "4b", 0.25, 0.1854, 0.1665], ["Br", "4b", 0.25, 0.1621, 0.8464], ["Br", "4b", 0.25, 0.1796, 0.4911]], "relaxed_in": "r²SCAN+rVV10", "starting_structure": "a calculated one from the Open Quantum Materials Database"}, "values": {"band_gap_eV": 0.72, "gap_type": "indirect", "least_direct_gap_eV": 0.95, "band_gap_with_spin_orbit_eV": null, "sizes_of_the_largest_moments_within_atomic_spheres_μB": {"Zr": 0.24}}, "ground_state": {"method": "r²SCAN+rVV10", "program": "dft", "energy_above_hull_meV_per_atom": 7, "band_gap_eV": 0.06, "band_gap_with_spin_orbit_eV": 0.08, "magnetic_order": "antiferromagnetic"}, "run_times": {"this_property": ["HSE06 single point with band energies, 2 runs (16 atoms, 18 k-points, spin-polarised): 70 s (bands at 7 k-points) and 2.3 min (bands at 5 k-points) on 16 vCPUs (Intel Xeon)."]}}